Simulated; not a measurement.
{"formula": "Bi2B8O15", "space_group": "P2_1", "property": "infrared spectrum", "method": {"name": "r²SCAN, from the harmonic vibrations at Γ and the Born charges", "program": "dft", "known_error": "In our tests of r²SCAN on 200 measured infrared and Raman lines of 41 crystals, half of the frequencies were within 1.6% and nine in ten within 7%, soft ones worst, but no intensity was compared with a measurement."}, "notes": ["By symmetry, the optical modes are 74A + 73B, seen in both Raman and infrared spectra.", "Only a few kinds of bond are examined in naming a mode's motion, so it may also stretch others.", "The lines are at their harmonic, transverse frequencies. Stability away from Γ wasn't calculated. Intensities are areas, averaged over directions and for a mole of the formula as it's written. A relative one has the largest as 100. Brackets give the direction of the field that is absorbed. Only the main shares of the kinetic energy are given.", "r²SCAN can greatly overstate the polar distortion of a salt of Pb or Bi, and the frequencies and the static permittivity may then be well off.", "The values leave out spin–orbit coupling.", "The remaining notes are on the crystal's structure and ground state.", "With spin–orbit coupling a gap in r²SCAN is usually too narrow, so it needn't be nearer the real one than the gap without."], "caution": "Some of these results are doubtful; see the notes after them.", "structure": {"cell": {"a": 4.324, "b": 22.235, "c": 6.489, "beta": 105.02}, "sites": [["Bi", "2a", 0.112, 0, 0.3948], ["Bi", "2a", 0.3243, 0.1366, 0.165], ["B", "2a", 0.0442, 0.3204, 0.2809], ["B", "2a", 0.0658, 0.2944, 0.9301], ["B", "2a", 0.072, 0.1385, 0.5827], ["B", "2a", 0.1153, 0.2513, 0.588], ["B", "2a", 0.1876, 0.8861, 0.0107], ["B", "2a", 0.216, 0.4979, 0.2349], ["B", "2a", 0.349, 0.6354, 0.2017], ["B", "2a", 0.3632, 0.9958, 0.9821], ["O", "2a", 0.0867, 0.3063, 0.4884], ["O", "2a", 0.0995, 0.096, 0.4169], ["O", "2a", 0.1048, 0.1987, 0.4852], ["O", "2a", 0.1109, 0.0021, 0.7825], ["O", "2a", 0.1124, 0.8441, 0.1482], ["O", "2a", 0.1177, 0.8723, 0.7951], ["O", "2a", 0.1543, 0.2522, 0.8064], ["O", "2a", 0.1601, 0.2838, 0.1468], ["O", "2a", 0.1728, 0.641, 0.9963], ["O", "2a", 0.2435, 0.6344, 0.3805], ["O", "2a", 0.3251, 0.1304, 0.7819], ["O", "2a", 0.3209, 0.4971, 0.0551], ["O", "2a", 0.3242, 0.9378, 0.0918], ["O", "2a", 0.3392, 0.0405, 0.1433], ["O", "2a", 0.3933, 0.4944, 0.4403]], "relaxed_in": "r²SCAN", "starting_structure": "a calculated one from the Materials Project"}, "values": {"infrared_active_lines": 147, "strongest_line_cm-1": 1259, "its_intensity_km_per_mol": 3271, "total_intensity_km_per_mol": 26107, "highest_polar_longitudinal_frequency_cm-1": 1558, "lines": [{"frequency_cm-1": 16, "symmetry": "A (∥ b)", "relative_intensity": 0, "raman_active": true, "kinetic_energy": "Bi 66%, O 26%"}, {"frequency_cm-1": 29, "symmetry": "A (∥ b)", "relative_intensity": 0, "raman_active": true, "kinetic_energy": "Bi 58%, O 31%"}, {"frequency_cm-1": 29, "symmetry": "B (⊥ b)", "relative_intensity": 0, "raman_active": true, "kinetic_energy": "O 45%, Bi 40%"}, {"frequency_cm-1": 35, "symmetry": "A (∥ b)", "relative_intensity": 0, "raman_active": true, "kinetic_energy": "O 50%, Bi 30%, B 20%"}, {"frequency_cm-1": 47, "symmetry": "A (∥ b)", "relative_intensity": 0, "raman_active": true, "kinetic_energy": "Bi 45%, O 41%"}, {"frequency_cm-1": 50, "symmetry": "B (⊥ b)", "relative_intensity": 0, "raman_active": true, "kinetic_energy": "Bi 47%, O 39%"}, {"frequency_cm-1": 55, "symmetry": "B (⊥ b)", "relative_intensity": 0, "raman_active": true, "kinetic_energy": "Bi 66%, O 28%"}, {"frequency_cm-1": 62, "symmetry": "B (⊥ b)", "relative_intensity": 0, "raman_active": true, "kinetic_energy": "Bi 53%, O 35%"}, {"frequency_cm-1": 65, "symmetry": "A (∥ b)", "relative_intensity": 0, "raman_active": true, "kinetic_energy": "Bi 75%, O 19%"}, {"frequency_cm-1": 72, "symmetry": "A (∥ b)", "relative_intensity": 0, "raman_active": true, "kinetic_energy": "O 66%, B 17%, Bi 17%"}, {"frequency_cm-1": 74, "symmetry": "B (⊥ b)", "relative_intensity": 0, "raman_active": true, "kinetic_energy": "O 57%, Bi 29%"}, {"frequency_cm-1": 86, "symmetry": "B (⊥ b)", "relative_intensity": 0, "raman_active": true, "kinetic_energy": "O 71%, B 17%"}, {"frequency_cm-1": 87, "symmetry": "A (∥ b)", "relative_intensity": 0, "raman_active": true, "kinetic_energy": "O 69%, B 17%"}, {"frequency_cm-1": 102, "symmetry": "B (⊥ b)", "relative_intensity": 0, "raman_active": true, "kinetic_energy": "O 48%, Bi 41%"}, {"frequency_cm-1": 109, "symmetry": "A (∥ b)", "relative_intensity": 0, "raman_active": true, "kinetic_energy": "O 58%, Bi 33%"}, {"frequency_cm-1": 116, "symmetry": "A (∥ b)", "relative_intensity": 0, "raman_active": true, "kinetic_energy": "O 76%, Bi 16%"}, {"frequency_cm-1": 120, "symmetry": "B (⊥ b)", "relative_intensity": 0, "raman_active": true, "kinetic_energy": "O 76%"}, {"frequency_cm-1": 125, "symmetry": "A (∥ b)", "relative_intensity": 0, "raman_active": true, "kinetic_energy": "O 60%, Bi 26%"}, {"frequency_cm-1": 129, "symmetry": "B (⊥ b)", "relative_intensity": 0, "raman_active": true, "kinetic_energy": "O 62%, Bi 25%"}, {"frequency_cm-1": 139, "symmetry": "A (∥ b)", "relative_intensity": 0, "raman_active": true, "kinetic_energy": "O 78%"}, {"frequency_cm-1": 140, "symmetry": "B (⊥ b)", "relative_intensity": 0, "raman_active": true, "kinetic_energy": "O 75%"}, {"frequency_cm-1": 145, "symmetry": "B (⊥ b)", "relative_intensity": 0, "raman_active": true, "kinetic_energy": "O 84%"}, {"frequency_cm-1": 151, "symmetry": "A (∥ b)", "relative_intensity": 0, "raman_active": true, "kinetic_energy": "O 88%"}, {"frequency_cm-1": 155, "symmetry": "A (∥ b)", "relative_intensity": 1, "raman_active": true, "kinetic_energy": "O 75%, Bi 16%"}, {"frequency_cm-1": 158, "symmetry": "B (⊥ b)", "relative_intensity": 0, "raman_active": true, "kinetic_energy": "O 75%, Bi 18%"}, {"frequency_cm-1": 167, "symmetry": "A (∥ b)", "relative_intensity": 0, "raman_active": true, "kinetic_energy": "O 50%, Bi 44%"}, {"frequency_cm-1": 169, "symmetry": "A (∥ b)", "relative_intensity": 0, "raman_active": true, "kinetic_energy": "O 74%, Bi 16%"}, {"frequency_cm-1": 170, "symmetry": "B (⊥ b)", "relative_intensity": 1, "raman_active": true, "kinetic_energy": "O 76%, Bi 19%"}, {"frequency_cm-1": 172, "symmetry": "B (⊥ b)", "relative_intensity": 4, "raman_active": true, "kinetic_energy": "O 62%, Bi 28%"}, {"frequency_cm-1": 178, "symmetry": "A (∥ b)", "relative_intensity": 0, "raman_active": true, "kinetic_energy": "O 70%, Bi 19%"}, {"frequency_cm-1": 183, "symmetry": "B (⊥ b)", "relative_intensity": 8, "raman_active": true, "kinetic_energy": "O 66%, Bi 19%, B 15%"}, {"frequency_cm-1": 185, "symmetry": "B (⊥ b)", "relative_intensity": 0, "raman_active": true, "kinetic_energy": "O 86%"}, {"frequency_cm-1": 186, "symmetry": "A (∥ b)", "relative_intensity": 0, "raman_active": true, "kinetic_energy": "O 74%, B 17%"}, {"frequency_cm-1": 192, "symmetry": "B (⊥ b)", "relative_intensity": 2, "raman_active": true, "kinetic_energy": "O 78%"}, {"frequency_cm-1": 193, "symmetry": "A (∥ b)", "relative_intensity": 0, "raman_active": true, "kinetic_energy": "O 79%"}, {"frequency_cm-1": 197, "symmetry": "B (⊥ b)", "relative_intensity": 13, "raman_active": true, "kinetic_energy": "O 70%, Bi 16%"}, {"frequency_cm-1": 199, "symmetry": "A (∥ b)", "relative_intensity": 0, "raman_active": true, "kinetic_energy": "O 77%"}, {"frequency_cm-1": 211, "symmetry": "B (⊥ b)", "relative_intensity": 2, "raman_active": true, "kinetic_energy": "O 84%"}, {"frequency_cm-1": 213, "symmetry": "A (∥ b)", "relative_intensity": 0, "raman_active": true, "kinetic_energy": "O 81%"}, {"frequency_cm-1": 225, "symmetry": "B (⊥ b)", "relative_intensity": 2, "raman_active": true, "kinetic_energy": "O 84%"}, {"frequency_cm-1": 227, "symmetry": "A (∥ b)", "relative_intensity": 0, "raman_active": true, "kinetic_energy": "O 92%"}, {"frequency_cm-1": 232, "symmetry": "A (∥ b)", "relative_intensity": 0, "raman_active": true, "kinetic_energy": "O 84%, B 15%"}, {"frequency_cm-1": 243, "symmetry": "B (⊥ b)", "relative_intensity": 0, "raman_active": true, "kinetic_energy": "O 85%"}, {"frequency_cm-1": 317, "symmetry": "B (⊥ b)", "relative_intensity": 1, "raman_active": true, "kinetic_energy": "O 88%"}, {"frequency_cm-1": 320, "symmetry": "A (∥ b)", "relative_intensity": 0, "raman_active": true, "kinetic_energy": "O 88%"}, {"frequency_cm-1": 325, "symmetry": "A (∥ b)", "relative_intensity": 0, "raman_active": true, "kinetic_energy": "O 92%"}, {"frequency_cm-1": 329, "symmetry": "B (⊥ b)", "relative_intensity": 0, "raman_active": true, "kinetic_energy": "O 91%"}, {"frequency_cm-1": 342, "symmetry": "B (⊥ b)", "relative_intensity": 0, "raman_active": true, "kinetic_energy": "O 82%, B 17%"}, {"frequency_cm-1": 343, "symmetry": "A (∥ b)", "relative_intensity": 0, "raman_active": true, "kinetic_energy": "O 83%, B 16%"}, {"frequency_cm-1": 366, "symmetry": "B (⊥ b)", "relative_intensity": 0, "raman_active": true, "kinetic_energy": "O 94%"}, {"frequency_cm-1": 372, "symmetry": "A (∥ b)", "relative_intensity": 0, "raman_active": true, "kinetic_energy": "O 94%"}, {"frequency_cm-1": 377, "symmetry": "A (∥ b)", "relative_intensity": 0, "raman_active": true, "kinetic_energy": "O 95%"}, {"frequency_cm-1": 382, "symmetry": "B (⊥ b)", "relative_intensity": 0, "raman_active": true, "kinetic_energy": "O 95%"}, {"frequency_cm-1": 396, "symmetry": "B (⊥ b)", "relative_intensity": 3, "raman_active": true, "kinetic_energy": "O 86%"}, {"frequency_cm-1": 398, "symmetry": "A (∥ b)", "relative_intensity": 0, "raman_active": true, "kinetic_energy": "O 85%"}, {"frequency_cm-1": 402, "symmetry": "A (∥ b)", "relative_intensity": 0, "raman_active": true, "kinetic_energy": "O 90%"}, {"frequency_cm-1": 404, "symmetry": "B (⊥ b)", "relative_intensity": 1, "raman_active": true, "kinetic_energy": "O 90%"}, {"frequency_cm-1": 419, "symmetry": "A (∥ b)", "relative_intensity": 0, "raman_active": true, "kinetic_energy": "O 85%"}, {"frequency_cm-1": 421, "symmetry": "B (⊥ b)", "relative_intensity": 1, "raman_active": true, "kinetic_energy": "O 84%"}, {"frequency_cm-1": 441, "symmetry": "B (⊥ b)", "relative_intensity": 3, "raman_active": true, "kinetic_energy": "O 79%, B 21%"}, {"frequency_cm-1": 447, "symmetry": "A (∥ b)", "relative_intensity": 0, "raman_active": true, "kinetic_energy": "O 80%, B 20%"}, {"frequency_cm-1": 466, "symmetry": "A (∥ b)", "relative_intensity": 0, "raman_active": true, "kinetic_energy": "O 81%, B 18%"}, {"frequency_cm-1": 470, "symmetry": "B (⊥ b)", "relative_intensity": 0, "raman_active": true, "kinetic_energy": "O 82%, B 17%"}, {"frequency_cm-1": 516, "symmetry": "A (∥ b)", "relative_intensity": 0, "raman_active": true, "kinetic_energy": "O 91%"}, {"frequency_cm-1": 521, "symmetry": "B (⊥ b)", "relative_intensity": 0, "raman_active": true, "kinetic_energy": "O 87%"}, {"frequency_cm-1": 537, "symmetry": "B (⊥ b)", "relative_intensity": 3, "raman_active": true, "kinetic_energy": "O 86%"}, {"frequency_cm-1": 549, "symmetry": "A (∥ b)", "relative_intensity": 1, "raman_active": true, "kinetic_energy": "O 83%, B 15%"}, {"frequency_cm-1": 582, "symmetry": "A (∥ b)", "relative_intensity": 0, "raman_active": true, "kinetic_energy": "O 78%, B 22%"}, {"frequency_cm-1": 587, "symmetry": "B (⊥ b)", "relative_intensity": 10, "raman_active": true, "kinetic_energy": "O 82%, B 18%"}, {"frequency_cm-1": 596, "symmetry": "A (∥ b)", "relative_intensity": 0, "raman_active": true, "kinetic_energy": "O 78%, B 22%"}, {"frequency_cm-1": 603, "symmetry": "B (⊥ b)", "relative_intensity": 2, "raman_active": true, "kinetic_energy": "O 73%, B 27%"}, {"frequency_cm-1": 611, "symmetry": "B (⊥ b)", "relative_intensity": 0, "raman_active": true, "kinetic_energy": "O 67%, B 33%"}, {"frequency_cm-1": 615, "symmetry": "A (∥ b)", "relative_intensity": 0, "raman_active": true, "kinetic_energy": "O 67%, B 33%"}, {"frequency_cm-1": 644, "symmetry": "B (⊥ b)", "relative_intensity": 0, "raman_active": true, "kinetic_energy": "O 56%, B 44%"}, {"frequency_cm-1": 645, "symmetry": "A (∥ b)", "relative_intensity": 0, "raman_active": true, "kinetic_energy": "B 53%, O 47%"}, {"frequency_cm-1": 659, "symmetry": "A (∥ b)", "relative_intensity": 6, "raman_active": true, "kinetic_energy": "B 74%, O 26%"}, {"frequency_cm-1": 664, "symmetry": "B (⊥ b)", "relative_intensity": 0, "raman_active": true, "kinetic_energy": "B 72%, O 28%"}, {"frequency_cm-1": 667, "symmetry": "B (⊥ b)", "relative_intensity": 0, "raman_active": true, "kinetic_energy": "B 76%, O 24%"}, {"frequency_cm-1": 670, "symmetry": "A (∥ b)", "relative_intensity": 0, "raman_active": true, "kinetic_energy": "B 76%, O 24%"}, {"frequency_cm-1": 674, "symmetry": "A (∥ b)", "relative_intensity": 0, "raman_active": true, "kinetic_energy": "B 58%, O 42%"}, {"frequency_cm-1": 677, "symmetry": "B (⊥ b)", "relative_intensity": 0, "raman_active": true, "kinetic_energy": "B 73%, O 27%"}, {"frequency_cm-1": 678, "symmetry": "A (∥ b)", "relative_intensity": 1, "raman_active": true, "kinetic_energy": "B 63%, O 37%"}, {"frequency_cm-1": 680, "symmetry": "B (⊥ b)", "relative_intensity": 1, "raman_active": true, "kinetic_energy": "B 53%, O 47%"}, {"frequency_cm-1": 685, "symmetry": "A (∥ b)", "relative_intensity": 0, "raman_active": true, "kinetic_energy": "O 82%, B 18%"}, {"frequency_cm-1": 686, "symmetry": "B (⊥ b)", "relative_intensity": 0, "raman_active": true, "kinetic_energy": "O 76%, B 24%"}, {"frequency_cm-1": 688, "symmetry": "B (⊥ b)", "relative_intensity": 1, "raman_active": true, "kinetic_energy": "O 72%, B 28%"}, {"frequency_cm-1": 688, "symmetry": "A (∥ b)", "relative_intensity": 0, "raman_active": true, "kinetic_energy": "O 77%, B 23%"}, {"frequency_cm-1": 695, "symmetry": "A (∥ b)", "relative_intensity": 2, "raman_active": true, "kinetic_energy": "O 53%, B 47%"}, {"frequency_cm-1": 697, "symmetry": "B (⊥ b)", "relative_intensity": 0, "raman_active": true, "kinetic_energy": "O 54%, B 46%"}, {"frequency_cm-1": 701, "symmetry": "B (⊥ b)", "relative_intensity": 13, "raman_active": true, "kinetic_energy": "O 62%, B 37%"}, {"frequency_cm-1": 702, "symmetry": "A (∥ b)", "relative_intensity": 0, "raman_active": true, "kinetic_energy": "O 60%, B 39%"}, {"frequency_cm-1": 708, "symmetry": "A (∥ b)", "relative_intensity": 0, "raman_active": true, "kinetic_energy": "O 55%, B 44%"}, {"frequency_cm-1": 712, "symmetry": "B (⊥ b)", "relative_intensity": 3, "raman_active": true, "kinetic_energy": "O 62%, B 38%"}, {"frequency_cm-1": 723, "symmetry": "A (∥ b)", "relative_intensity": 3, "raman_active": true, "kinetic_energy": "B 66%, O 34%"}, {"frequency_cm-1": 723, "symmetry": "B (⊥ b)", "relative_intensity": 6, "raman_active": true, "kinetic_energy": "B 68%, O 32%"}, {"frequency_cm-1": 733, "symmetry": "A (∥ b)", "relative_intensity": 0, "raman_active": true, "kinetic_energy": "O 80%, B 20%"}, {"frequency_cm-1": 738, "symmetry": "B (⊥ b)", "relative_intensity": 0, "raman_active": true, "kinetic_energy": "O 80%, B 20%"}, {"frequency_cm-1": 756, "symmetry": "B (⊥ b)", "relative_intensity": 4, "raman_active": true, "kinetic_energy": "O 78%, B 21%"}, {"frequency_cm-1": 759, "symmetry": "A (∥ b)", "relative_intensity": 0, "raman_active": true, "kinetic_energy": "O 78%, B 21%"}, {"frequency_cm-1": 804, "symmetry": "A (∥ b)", "relative_intensity": 0, "raman_active": true, "kinetic_energy": "O 98%"}, {"frequency_cm-1": 805, "symmetry": "B (⊥ b)", "relative_intensity": 0, "raman_active": true, "kinetic_energy": "O 98%"}, {"frequency_cm-1": 834, "symmetry": "A (∥ b)", "relative_intensity": 36, "raman_active": true, "kinetic_energy": "B 55%, O 45%", "motion": "stretches B–O"}, {"frequency_cm-1": 860, "symmetry": "B (⊥ b)", "relative_intensity": 2, "raman_active": true, "kinetic_energy": "O 51%, B 49%"}, {"frequency_cm-1": 895, "symmetry": "B (⊥ b)", "relative_intensity": 37, "raman_active": true, "kinetic_energy": "B 64%, O 36%", "motion": "stretches B–O"}, {"frequency_cm-1": 905, "symmetry": "A (∥ b)", "relative_intensity": 0, "raman_active": true, "kinetic_energy": "B 64%, O 36%", "motion": "stretches B–O"}, {"frequency_cm-1": 929, "symmetry": "A (∥ b)", "relative_intensity": 44, "raman_active": true, "kinetic_energy": "B 58%, O 42%", "motion": "stretches B–O"}, {"frequency_cm-1": 949, "symmetry": "B (⊥ b)", "relative_intensity": 2, "raman_active": true, "kinetic_energy": "O 55%, B 45%", "motion": "stretches B–O"}, {"frequency_cm-1": 956, "symmetry": "A (∥ b)", "relative_intensity": 0, "raman_active": true, "kinetic_energy": "O 56%, B 44%", "motion": "stretches B–O"}, {"frequency_cm-1": 966, "symmetry": "A (∥ b)", "relative_intensity": 6, "raman_active": true, "kinetic_energy": "O 63%, B 37%", "motion": "stretches B–O"}, {"frequency_cm-1": 970, "symmetry": "B (⊥ b)", "relative_intensity": 1, "raman_active": true, "kinetic_energy": "O 65%, B 35%", "motion": "stretches B–O"}, {"frequency_cm-1": 972, "symmetry": "A (∥ b)", "relative_intensity": 6, "raman_active": true, "kinetic_energy": "O 58%, B 42%", "motion": "stretches B–O"}, {"frequency_cm-1": 977, "symmetry": "B (⊥ b)", "relative_intensity": 26, "raman_active": true, "kinetic_energy": "B 55%, O 45%", "motion": "stretches B–O"}, {"frequency_cm-1": 983, "symmetry": "B (⊥ b)", "relative_intensity": 6, "raman_active": true, "kinetic_energy": "O 52%, B 48%", "motion": "stretches B–O"}, {"frequency_cm-1": 985, "symmetry": "A (∥ b)", "relative_intensity": 2, "raman_active": true, "kinetic_energy": "B 55%, O 45%", "motion": "stretches B–O"}, {"frequency_cm-1": 989, "symmetry": "B (⊥ b)", "relative_intensity": 27, "raman_active": true, "kinetic_energy": "B 63%, O 37%", "motion": "stretches B–O"}, {"frequency_cm-1": 991, "symmetry": "A (∥ b)", "relative_intensity": 0, "raman_active": true, "kinetic_energy": "B 61%, O 39%", "motion": "stretches B–O"}, {"frequency_cm-1": 999, "symmetry": "B (⊥ b)", "relative_intensity": 21, "raman_active": true, "kinetic_energy": "B 55%, O 45%", "motion": "stretches B–O"}, {"frequency_cm-1": 1062, "symmetry": "A (∥ b)", "relative_intensity": 0, "raman_active": true, "kinetic_energy": "O 82%, B 18%", "motion": "stretches B–O"}, {"frequency_cm-1": 1064, "symmetry": "B (⊥ b)", "relative_intensity": 0, "raman_active": true, "kinetic_energy": "O 79%, B 21%", "motion": "stretches B–O"}, {"frequency_cm-1": 1082, "symmetry": "B (⊥ b)", "relative_intensity": 16, "raman_active": true, "kinetic_energy": "O 76%, B 24%", "motion": "stretches B–O"}, {"frequency_cm-1": 1083, "symmetry": "A (∥ b)", "relative_intensity": 0, "raman_active": true, "kinetic_energy": "O 76%, B 24%", "motion": "stretches B–O"}, {"frequency_cm-1": 1092, "symmetry": "A (∥ b)", "relative_intensity": 0, "raman_active": true, "kinetic_energy": "O 73%, B 27%", "motion": "stretches B–O"}, {"frequency_cm-1": 1093, "symmetry": "B (⊥ b)", "relative_intensity": 0, "raman_active": true, "kinetic_energy": "O 73%, B 27%", "motion": "stretches B–O"}, {"frequency_cm-1": 1213, "symmetry": "A (∥ b)", "relative_intensity": 0, "raman_active": true, "kinetic_energy": "B 58%, O 42%", "motion": "stretches B–O"}, {"frequency_cm-1": 1213, "symmetry": "B (⊥ b)", "relative_intensity": 11, "raman_active": true, "kinetic_energy": "B 58%, O 42%", "motion": "stretches B–O"}, {"frequency_cm-1": 1244, "symmetry": "A (∥ b)", "relative_intensity": 0, "raman_active": true, "kinetic_energy": "B 71%, O 29%", "motion": "stretches B–O"}, {"frequency_cm-1": 1244, "symmetry": "B (⊥ b)", "relative_intensity": 60, "raman_active": true, "kinetic_energy": "B 71%, O 29%", "motion": "stretches B–O"}, {"frequency_cm-1": 1252, "symmetry": "A (∥ b)", "relative_intensity": 0, "raman_active": true, "kinetic_energy": "B 70%, O 30%", "motion": "stretches B–O"}, {"frequency_cm-1": 1253, "symmetry": "B (⊥ b)", "relative_intensity": 16, "raman_active": true, "kinetic_energy": "B 71%, O 29%", "motion": "stretches B–O"}, {"frequency_cm-1": 1259, "symmetry": "B (⊥ b)", "relative_intensity": 100, "raman_active": true, "kinetic_energy": "B 64%, O 36%", "motion": "stretches B–O"}, {"frequency_cm-1": 1259, "symmetry": "A (∥ b)", "relative_intensity": 0, "raman_active": true, "kinetic_energy": "B 65%, O 35%", "motion": "stretches B–O"}, {"frequency_cm-1": 1368, "symmetry": "B (⊥ b)", "relative_intensity": 15, "raman_active": true, "kinetic_energy": "B 76%, O 24%", "motion": "stretches B–O"}, {"frequency_cm-1": 1368, "symmetry": "A (∥ b)", "relative_intensity": 1, "raman_active": true, "kinetic_energy": "B 76%, O 24%", "motion": "stretches B–O"}, {"frequency_cm-1": 1380, "symmetry": "B (⊥ b)", "relative_intensity": 0, "raman_active": true, "kinetic_energy": "B 73%, O 27%", "motion": "stretches B–O"}, {"frequency_cm-1": 1381, "symmetry": "A (∥ b)", "relative_intensity": 12, "raman_active": true, "kinetic_energy": "B 72%, O 28%", "motion": "stretches B–O"}, {"frequency_cm-1": 1385, "symmetry": "A (∥ b)", "relative_intensity": 4, "raman_active": true, "kinetic_energy": "B 71%, O 29%", "motion": "stretches B–O"}, {"frequency_cm-1": 1393, "symmetry": "B (⊥ b)", "relative_intensity": 74, "raman_active": true, "kinetic_energy": "B 71%, O 29%", "motion": "stretches B–O"}, {"frequency_cm-1": 1398, "symmetry": "A (∥ b)", "relative_intensity": 1, "raman_active": true, "kinetic_energy": "B 64%, O 36%", "motion": "stretches B–O"}, {"frequency_cm-1": 1398, "symmetry": "B (⊥ b)", "relative_intensity": 0, "raman_active": true, "kinetic_energy": "B 62%, O 38%", "motion": "stretches B–O"}, {"frequency_cm-1": 1404, "symmetry": "A (∥ b)", "relative_intensity": 27, "raman_active": true, "kinetic_energy": "B 71%, O 29%", "motion": "stretches B–O"}, {"frequency_cm-1": 1408, "symmetry": "B (⊥ b)", "relative_intensity": 10, "raman_active": true, "kinetic_energy": "B 71%, O 29%", "motion": "stretches B–O"}, {"frequency_cm-1": 1438, "symmetry": "A (∥ b)", "relative_intensity": 79, "raman_active": true, "kinetic_energy": "B 69%, O 31%", "motion": "stretches B–O"}, {"frequency_cm-1": 1471, "symmetry": "B (⊥ b)", "relative_intensity": 18, "raman_active": true, "kinetic_energy": "B 74%, O 26%", "motion": "stretches B–O"}, {"frequency_cm-1": 1474, "symmetry": "A (∥ b)", "relative_intensity": 7, "raman_active": true, "kinetic_energy": "B 71%, O 29%", "motion": "stretches B–O"}, {"frequency_cm-1": 1523, "symmetry": "B (⊥ b)", "relative_intensity": 10, "raman_active": true, "kinetic_energy": "B 71%, O 29%", "motion": "stretches B–O"}, {"frequency_cm-1": 1540, "symmetry": "A (∥ b)", "relative_intensity": 3, "raman_active": true, "kinetic_energy": "B 70%, O 30%", "motion": "stretches B–O"}, {"frequency_cm-1": 1555, "symmetry": "B (⊥ b)", "relative_intensity": 3, "raman_active": true, "kinetic_energy": "B 65%, O 35%", "motion": "stretches B–O"}]}, "ground_state": {"method": "r²SCAN", "program": "dft", "energy_above_hull_meV_per_atom": 10, "magnetic_order": "none"}, "notes_on_the_results": {"notes": ["The Born charges, as means over directions and each element's atoms, are 3.89 for Bi, 2.37 for B and −1.78 for O. A line's dipole needn't follow from the mean Born charges, since their principal values run from 2.80 to 4.79 for Bi, from 0.69 to 3.74 for B and from −3.37 to −0.53 for O.", "The lowest vibration at Γ, at 16 cm⁻¹, is too near zero to tell whether the crystal would distort.", "The remaining notes are on the crystal's structure and ground state.", "The ground state's band edges weren't searched for again with spin–orbit coupling, so its gap with that may be too wide.", "Without spin–orbit coupling, a wide gap in r²SCAN of an oxide of Bi is typically within about 10% of the measured edge of absorption."]}, "run_times": {"this_property": ["r²SCAN DFPT Γ-point phonons, permittivity and Born charges with their ground state (50 atoms, 21 k-points, further k-points of its own for the field's response): 6.7 min on 16 vCPUs (AMD EPYC)."]}}